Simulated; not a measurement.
{"title": "A matched pair for the selective deposition of Mo: MoO₂Cl₂, with aniline as the inhibitor, on NiSi(010) and on HfO₂", "precursor": "MoO₂Cl₂ [dichlorodioxomolybdenum]", "inhibitor": "aniline", "co-reactant": "H₂ [hydrogen]", "series": ["Selective deposition: MoO₂Cl₂ [dichlorodioxomolybdenum], after aniline, on two surfaces. The first is each member in turn, and the second is amorphous HfO₂ with 6.7 OH per nm²"], "method": "Plane-wave PAW DFT, on periodic slabs. Learned potentials quenched any glass and proposed the poses and paths, and r²SCAN+rVV10 refined the lowest, so it gives the structures, bond lengths and charges. The other functionals' energies are single points on those structures, with hybrids only where the slab has a gap. A lower pose or path may exist, and only a few sorts of first reaction were searched. On a layer those were up to three sorts at what is left of the surface, and one attack on the inhibitor.", "known_errors": "Such calculations failed our test of whether they predict a measured selectivity. A kinetic rule, which we fixed beforehand, turned their energies into a call of growth on one surface, on the other, or with no selectivity. It was right for 22 of 50 published cases (44%), where always saying “no selectivity” is right for 25. Of the 25 selective cases it got 6 and had 3 backwards, and it called 9 of the other 25 selective. Where all the functionals agreed it was right for 19 of 38. On 24 further cases it got 11, as does that same guess. This tests the slabs, the energies and that rule together, and says nothing of any one energy's accuracy. The simpler comparisons of rates that are given here weren't tested themselves, and neither they nor the methods' agreement should be read as a forecast of whether or where a film grows. Each surface is one small, ideal patch, which is taken to stay as it is. A rate is that of the most reactive site that was found, however scarce, so a face with few such sites can seem as reactive as one with many. Steps, grain boundaries, dirt, later reactions, the precursor's decomposition in the gas and the growth of nuclei are left out, so a ratio of first steps' rates isn't a film's selectivity. This method's transition states missed our check against measurements: r²SCAN+rVV10 put 18 of 19, mostly of small molecules on silicon and metals, lower against the gas than experiments do, and was off by 0.38 eV on average (76% of their mean size, or 3.7 decades in a rate at 250 °C), and rev-vdW-DF2 by 0.30 eV (59%). A second check judged r²SCAN+rVV10's mean errors by pass marks that we fixed beforehand. Its measurements are mostly of small molecules, and its desorptions mostly of weakly bound ones, near 200 K. The 55 free-energy barriers to desorption from metals were 22% off, mostly too high, which passes, but is no better than guessing one value for all (rev-vdW-DF2 was 30% off, mostly too low, and misses). Without Au and Ag r²SCAN+rVV10's error is 32%, which would miss. The 31 on bare oxides and graphite were 18% off, which passes (rev-vdW-DF2 was 29% off, and misses). The 20 prefactors of desorption were 1.5 decades off, mostly too high, which only just passes, but is no better than guessing one value for all. The 16 free-energy barriers to a first reaction on metals were 26% off, mostly too low, which misses (rev-vdW-DF2 was 26% off, mostly too low, and misses). The 14 free-energy barriers to a layer's decomposition on metals were 51% off, mostly too high, which misses, and is no better than guessing one value for all (rev-vdW-DF2 was 50% off, and misses). The worst was four times too high, in a perfect layer that left its fragments no free site, and 3 more layers gave no value. The 10 chances that a precursor reacts at a collision were 4.2 decades off, too high in 8, which misses, and is no better than guessing one value for all (rev-vdW-DF2 was 4.0 decades off, too high in 8, and misses). About half of those references are our estimates from the dose that saturates a face, whereas the calculation is for its best site. The 12 chances that H₂ or CH₄ reacts at a collision with a metal were 1.6 decades off, too high in 12, which passes (rev-vdW-DF2 was 1.0 decades off, too high in 10, and passes). The 43 full layers' densities were 27% off, which misses. On metals the outcome was right for 42 of 43 molecules that react on heating, and 18 of 27 that leave whole, which misses. Another 5 of its slowest cases hadn't ended. No rate was checked for a precursor of Mo, Ru or Hf, on a native oxide, or for any precursor on a layer. The NiSi(010) slab isn't in its lowest form. The values here count from the slab as it was prepared, unless they say otherwise. We didn't test whether a state has taken a lower form.", "definitions": "Energies are electronic ones, in eV, with no zero-point term. A binding energy, a top and a reaction energy count from the surface and the molecule apart, and are negative where they lie lower. A reaction's top is its highest saddle, or what stands in for one, and its products may lie higher still. Its barrier is that top above the whole molecule's bound state, as it's given. No barrier was searched between that state and the gas or a path's start, so the desorption barrier is taken as the binding's size. A reaction's values are those of the site where its path was followed, and its product may lie lower at another. A table of the fastest reaction's rates takes each method's own fastest at each temperature. But on a layer each reaction's way in from the gas was followed too, and gives the top where it's the harder step. A layer's loss counts from the intact layer, with any co-reactant apart. It's that of one of the better-held molecules, so a weaker one may go sooner, and the last ones later. A method that has no value for it is given r²SCAN+rVV10's in the fates. Those and the uptakes are a freshly dosed layer's, before any co-reactant. A star marks what is bound to the surface, and ·H a molecule or ligand that has taken up a hydrogen.", "rates": {"about": "Rates are by transition-state theory, from each named method's energies on r²SCAN+rVV10's structures, with a value for each temperature. The spread is the range of the methods' logarithms. rev-vdW-DF2 and optB88-vdW are close kin, so their agreement shows little. Gases are ideal, with their translation, rigid rotation, symmetry number and spin. Calculated vibrations are r²SCAN+rVV10's harmonic ones, of the whole molecule and of the surface's light atoms that it engages. A small imaginary one counts as real, and any under 50 cm⁻¹ is raised to that. Vibrations from the clean face are r²SCAN+rVV10's harmonic ones for the same sort of state without the inhibitor, so they leave out any entropy that crowding takes. Estimated vibrations come from a rule of ours, which turns a gas's rigid motions into soft vibrations and is fitted to calculated ones, so their prefactors are only typical ones. On 919 calculated states, most of them outside that fit, it misses the free energy's thermal part by 12% on average (about 13-fold in a rate at 280 °C), and by far more with bulky ligands, so it's shifted to match a like calculated state where there is one. Every site is taken to cover 0.2 nm², to match the calculated one, to ignore its neighbours and to trap each molecule that strikes it while it's empty. Desorption follows from that by detailed balance. “At once” marks a constant over kT/h, about 10¹³ s⁻¹, where this theory fails and no spread is given. A reaction's rate is how fast an unreacted site is converted for good, if that were its only reaction. A product can fall back until its by-product leaves, or until a further step uses it up, which is assumed to take a second. Only the time that a site spends unreacted is counted, so a rate can exceed that step's. A layer's group that leaves as a molecule counts as lost only once it's in the gas. An H atom that splits off an arriving molecule on a metal is assumed not to return. The rate includes the wait for a molecule, so it can't exceed the collisions, and methods that all reach that limit may still differ on the barrier. Tunnelling, other conformers and a weakly bound molecule's free gliding are left out, so the spread isn't the whole error. These are single steps on an ideal face, and not rates of growth.", "celsius": [250, 400, 550], "pressures_Pa": {"precursor": 10, "inhibitor": 100, "co-reactant": 100}}, "surfaces": {"NiSi(010)": {"is": "bare NiSi(010), in the setting Pnma, whose b is the shortest axis", "note": "This five-layer slab takes a (1×2) distortion of up to 0.5 Å, which is calculated and not a measured one, and an adsorbate can change it.", "work_function_eV": {"r²SCAN+rVV10": 4.78}}, "HfO₂": {"is": "amorphous HfO₂ with 6.7 OH per nm²", "note": "This is one patch of 1.2 nm² of one glass, whose sites differ from each other and from other patches'.", "slab's_band_edges_from_the_vacuum_eV": {"r²SCAN+rVV10": {"highest_filled": -5.69, "lowest_empty": -1.4}, "HSE06-D3(BJ)": {"highest_filled": -6.39, "lowest_empty": -1.07}}}}, "precursor_on_the_clean_surfaces": {"NiSi(010)": {"doubts": ["Some of these results are doubtful; see the notes after them."], "whole_molecule": {"held_by": "2 bonds between its O and the face's Si, 1 bond between its Cl and the face's Si, 1 bond between its Mo and the face's Si and 1 bond between its Cl and the face's Ni", "shortest_distances_Å": {"its O to the face's Si": 1.67, "its Cl to the face's Si": 2.13, "its Mo to the face's Si": 2.59}, "its_most_stretched_bond": "Mo–Cl, by 26%", "bader_charge_of_the_bound_molecule_e": -2.29, "binding_energy_eV": {"r²SCAN+rVV10": -3.98, "rev-vdW-DF2": -3.11, "optB88-vdW": -2.98, "spread": "1.00 eV (25%)"}, "vibrations": "calculated", "desorption": {"log10_prefactor_per_second_at_400_C": 17.5, "log10_rate_constant_per_second": {"r²SCAN+rVV10": [-19.6, -11.3, -6.1], "rev-vdW-DF2": [-11.1, -4.7, -0.7], "optB88-vdW": [-10.0, -3.8, 0.0], "spread": [9.6, 7.5, 6.1]}}}, "fastest_reaction_by_r²SCAN+rVV10_at_400_C": {"equation": "MoO₂Cl₂ → MoO₂Cl* + Cl*", "doubts": ["Its top is the highest structure on the lowest way through all that DFT's search calculated, and may be no true saddle.", "Some of these results are doubtful; see the notes after them."], "sort": "scission of its Mo–Cl bond", "lengths_at_its_top_Å": {"Mo–Cl, parting": 2.84}, "bader_charge_of_the_gas's_atoms_at_its_end_e": -2.38, "reaction_energy_eV": {"r²SCAN+rVV10": -4.17, "rev-vdW-DF2": -3.31, "optB88-vdW": -3.26, "spread": "0.91 eV (22%)"}, "vibrations": "calculated", "log10_prefactor_per_second_at_400_C": 11.9, "notes_on_the_results": {"doubts": ["An approximate top stands in for its transition state, so its rate is rough. By r²SCAN+rVV10 at 400 °C its product mostly falls back, so its rate rests on the assumed further step, and would be higher if that is quicker, as when its parts move apart on the metal or one of them desorbs."]}}, "other_reactions": [{"equation": "MoO₂Cl₂ → MoOCl₂* + O*", "r²SCAN+rVV10": {"reaction_energy_eV": -2.79}, "notes_on_the_results": {"doubts": ["At 400 °C its product mostly falls back.", "Bonds other than its own changed too, and the energies include that."]}}], "notes_on_the_results": {"doubts": ["The face has rearranged under the bound molecule, in that 4 of its Si–Si bonds parted. The binding includes that, and no barrier to it was searched for.", "The bound molecule has a bond far longer than in the gas (Mo–Cl, by 26%), so it's only loosely called whole.", "The single point of the bound molecule has a force of 0.24 eV/Å, where the run that made its structure had 0.01. That run had no spin, and the single point has moments."]}}, "HfO₂": {"cell": "1.19 nm², 105 atoms before the gas, 1×1 k-points and 540 eV", "doubts": ["Some of these results are doubtful; see the notes after them."], "whole_molecule": {"held_by": "2 bonds between its Mo and the face's O, 1 bond between its O and the face's Hf, 1 hydrogen bond between its Cl and the face's H and 1 hydrogen bond between its O and the face's H", "shortest_distances_Å": {"its Mo to the face's O": 2.07, "its O to the face's Hf": 2.21, "its Cl to the face's H": 2.14}, "its_most_stretched_bond": "Mo–Cl, by 9%", "bader_charge_of_the_bound_molecule_e": -0.22, "binding_energy_eV": {"r²SCAN+rVV10": -1.92, "rev-vdW-DF2": -1.5, "optB88-vdW": -1.7, "HSE06-D3(BJ)": -1.88, "ωB97M-V": -1.86, "spread": "0.42 eV (22%)"}, "vibrations": "calculated", "desorption": {"log10_prefactor_per_second_at_400_C": 18.1, "log10_rate_constant_per_second": {"r²SCAN+rVV10": [0.8, 4.7, 7.1], "rev-vdW-DF2": [4.8, 7.8, 9.7], "optB88-vdW": [3.0, 6.4, 8.5], "HSE06-D3(BJ)": [5.0, 7.4], "ωB97M-V": [1.4, 5.1, 7.5]}}}, "fastest_reaction_by_r²SCAN+rVV10_at_400_C": {"equation": "O–H* + MoO₂Cl₂ → O–MoO₂Cl* + HCl", "doubts": ["Some of these results are doubtful; see the notes after them."], "sort": "exchange of its Cl with the face's O–H", "lengths_at_its_top_Å": {"O–H, parting": 1.37, "H–Cl, forming": 1.44, "Mo–O, forming": 1.89}, "reaction_energy_with_the_by_product_in_the_gas_eV": {"r²SCAN+rVV10": -1.02, "rev-vdW-DF2": -0.77, "optB88-vdW": -0.89, "HSE06-D3(BJ)": -1.1, "ωB97M-V": -1.01, "spread": "0.33 eV (32%)"}, "the_same_with_the_product_settled_to_a_lower_form_which_the_rates_do_not_use_eV": {"r²SCAN+rVV10": -1.22, "rev-vdW-DF2": -0.93, "optB88-vdW": -1.05, "HSE06-D3(BJ)": -1.31, "ωB97M-V": -1.21, "spread": "0.38 eV (31%)"}, "desorption_barrier_of_the_by_product_eV": {"r²SCAN+rVV10": 0.36, "rev-vdW-DF2": 0.33, "optB88-vdW": 0.36, "HSE06-D3(BJ)": 0.38, "ωB97M-V": 0.28, "spread": "0.10 eV (28%)"}, "vibrations": "calculated", "log10_prefactor_per_second_at_400_C": 12.4, "notes_on_the_results": {"doubts": ["An approximate top stands in for its transition state, so its rate is rough.", "Its top is a saddle that a separate search of ours found, and wasn't converged again here."]}}, "other_reactions": [{"equation": "MoO₂Cl₂ → MoO₂Cl* + Cl*", "doubts": ["Some of these results are doubtful; see the notes after them."], "r²SCAN+rVV10": {"reaction_energy_eV": -1.87}, "notes_on_the_results": {"doubts": ["At 400 °C its product mostly falls back.", "One of its bonds parts where no saddle was located, so its saddle is that of another stage.", "Its saddle is very loose, or another motion's."]}}, {"equation": "O–H* + MoO₂Cl₂ → O–MoOCl₂(OH)*", "doubts": ["Some of these results are doubtful; see the notes after them."], "r²SCAN+rVV10": {"reaction_energy_eV": -1.96}, "notes_on_the_results": {"doubts": ["At 400 °C its product mostly falls back.", "Its reaction energy is that of a lower form of the product, to which no way was calculated."]}}], "notes_on_the_results": {"doubts": ["D3's coefficients for Mo switch near these structures, by a step of about 0.09 eV for each such atom, so HSE06-D3(BJ)'s values are less sure."]}}}, "inhibitor_on_the_clean_surfaces": {"NiSi(010)": {"whole_molecule": {"held_by": "3 bonds between its C and the face's Si and 2 bonds between its C and the face's Ni", "shortest_distances_Å": {"its C to the face's Si": 2.01, "its C to the face's Ni": 2.11}, "its_most_stretched_bond": "C–C, by 11%", "bader_charge_of_the_bound_molecule_e": -1.31, "binding_energy_eV": {"r²SCAN+rVV10": -2.29, "rev-vdW-DF2": -1.93, "optB88-vdW": -1.82, "spread": "0.47 eV (21%)"}, "vibrations": "calculated", "desorption": {"log10_prefactor_per_second_at_400_C": 19.8, "log10_rate_constant_per_second": {"r²SCAN+rVV10": [-1.5, 3.2, 6.2], "rev-vdW-DF2": [6.0, 8.5], "optB88-vdW": [2.9, 6.7, 9.1]}}}, "fastest_reaction_by_r²SCAN+rVV10_at_400_C": {"equation": "aniline → NHPh* + H*, by N–H scission", "doubts": ["Some of these results are doubtful; see the notes after them."], "sort": "scission of its N–H bond", "lengths_at_its_top_Å": {"N–H, parting": 1.65}, "bader_charge_of_the_gas's_atoms_at_its_end_e": -1.6, "reaction_energy_eV": {"r²SCAN+rVV10": -2.4, "rev-vdW-DF2": -2.02, "optB88-vdW": -2.03, "spread": "0.38 eV (16%)"}, "vibrations": "calculated", "log10_prefactor_per_second_at_400_C": 13.1, "notes_on_the_results": {"doubts": ["By r²SCAN+rVV10 at 400 °C its H could return within a second, so its rate holds only if that H is carried off.", "Its reaction energy is that of a lower form of the product, to which no way was calculated."]}}, "other_reactions": [{"equation": "aniline → C₆H₆N* + H*, by C–H scission", "r²SCAN+rVV10": {"reaction_energy_eV": -2.17}}]}, "HfO₂": {"cell": "1.19 nm², 105 atoms before the gas, 1×1 k-points and 540 eV", "whole_molecule": {"held_by": "1 bond between its N and the face's Hf and 1 hydrogen bond between its H and the face's O", "shortest_distances_Å": {"its N to the face's Hf": 2.45, "its H to the face's O": 1.93}, "bader_charge_of_the_bound_molecule_e": 0.05, "binding_energy_eV": {"r²SCAN+rVV10": -1.4, "rev-vdW-DF2": -1.18, "optB88-vdW": -1.42, "HSE06-D3(BJ)": -1.54, "ωB97M-V": -1.5, "spread": "0.36 eV (26%)"}, "vibrations": "calculated", "desorption": {"log10_prefactor_per_second_at_400_C": 18.1, "log10_rate_constant_per_second": {"r²SCAN+rVV10": [6.0, 8.7, 10.4], "rev-vdW-DF2": [8.1, 10.3, 11.7], "optB88-vdW": [5.8, 8.6, 10.3], "HSE06-D3(BJ)": [4.7, 7.7, 9.6], "ωB97M-V": [5.1, 8.0, 9.8], "spread": [3.4, 2.6, 2.1]}}}, "fastest_reaction_by_r²SCAN+rVV10_at_400_C": {"equation": "OH* + aniline → NHPh* + H₂O", "sort": "condensation of its N–H with the face's O–H group", "lengths_at_its_top_Å": {"N–H, parting": 1.44, "H–O, forming": 1.11, "Hf–N, forming": 2.28}, "reaction_energy_with_the_by_product_in_the_gas_eV": {"r²SCAN+rVV10": 0.28, "rev-vdW-DF2": 0.39, "optB88-vdW": 0.29, "HSE06-D3(BJ)": 0.1, "ωB97M-V": 0.25, "spread": "0.29 eV (104%)"}, "desorption_barrier_of_the_by_product_eV": {"r²SCAN+rVV10": 0.63, "rev-vdW-DF2": 0.58, "optB88-vdW": 0.65, "HSE06-D3(BJ)": 0.58, "ωB97M-V": 0.6, "spread": "0.07 eV (11%)"}, "vibrations": "calculated", "log10_prefactor_per_second_at_400_C": 13.3}, "other_reactions": [{"equation": "aniline → aniline*, which only swaps a proton with the face", "doubts": ["Some of these results are doubtful; see the notes after them."], "r²SCAN+rVV10": {"reaction_energy_eV": -1.37}, "notes_on_the_results": {"doubts": ["At 400 °C its product mostly falls back.", "Its saddle is very loose, or another motion's.", "Bonds other than its own changed too, and the energies include that.", "Its product is the whole molecule again, so its energy is no scission's, and its rate is only that of the swap."]}}]}}, "inhibitor_layers": {"NiSi(010)": {"form": "a layer of C₆H₆N and H from aniline, held by N–Si, C–Si and C–Ni bonds (aniline → C₆H₆N* + H*)", "molecules_in_the_cell": 4, "molecules_per_nm2": 3.5, "height_Å": 5.2, "bonds_to_the_face": {"N–Si": {"for_each_molecule": 1.0, "mean_Å": 1.76}, "C–Ni": {"mean_Å": 2.2}, "C–Si": {"mean_Å": 1.94}}, "share_of_the_face_hidden_from_above": 0.96, "widest_opening_from_above_Å": 1.0, "widest_opening_with_one_missing_Å": 3.0, "energy_of_adding_the_first_eV": {"r²SCAN+rVV10": -2.6, "rev-vdW-DF2": -2.04, "optB88-vdW": -1.99, "spread": "0.61 eV (23%)"}}, "HfO₂": {"form": "a layer of C₆H₆N from aniline, held by N–Hf bonds, in place of some of the face's OH (aniline + OH* → C₆H₆N* + H₂O)", "molecules_in_the_cell": 5, "molecules_per_nm2": 4.2, "height_Å": 4.2, "bonds_to_the_face": {"N–Hf": {"for_each_molecule": 1.6, "mean_Å": 2.26}}, "share_of_the_face_hidden_from_above": 0.95, "widest_opening_from_above_Å": 1.2, "widest_opening_with_one_missing_Å": 2.3, "face's_protons_left_in_the_cell": {"O–H": 3}, "energy_of_adding_the_first_eV": {"r²SCAN+rVV10": 0.23, "rev-vdW-DF2": 0.34, "optB88-vdW": 0.24, "HSE06-D3(BJ)": 0.04, "ωB97M-V": 0.19, "spread": "0.30 eV (130%)"}, "loss_by_heat": {"equation": "C₆H₆N* + H* → aniline", "doubts": ["Some of these results are doubtful; see the notes after them."], "reaction_energy_with_the_by_product_in_the_gas_eV": {"r²SCAN+rVV10": 1.11, "rev-vdW-DF2": 0.84, "optB88-vdW": 1.06, "HSE06-D3(BJ)": 1.26, "ωB97M-V": 1.13, "spread": "0.42 eV (38%)"}, "vibrations": "calculated and estimated", "log10_rate_per_molecule_per_second": {"r²SCAN+rVV10": [4.8, 7.6, 9.0], "rev-vdW-DF2": [6.7, 8.4, 9.4], "optB88-vdW": [4.2, 7.2, 9.0], "HSE06-D3(BJ)": [3.6, 6.8, 8.6], "ωB97M-V": [3.7, 6.9, 8.7], "spread": [3.1, 1.6, 0.8]}, "notes_on_the_results": {"doubts": ["A stretch of its way has no located saddle, and a higher one may lie there.", "Its top has no imaginary vibration among the atoms that were moved, so it's very flat, or needs more of the face to move.", "The layer is crowded, in that its weakest molecule gains 0.5 eV less than a lone one in r²SCAN+rVV10. Any one molecule's loss can relieve that, so a fast loss may only thin the layer."]}}, "loss_by_H₂": {"equation": "C₆H₆N* + H₂ → aniline + H*", "doubts": ["Some of these results are doubtful; see the notes after them."], "reaction_energy_with_the_by_product_in_the_gas_eV": {"r²SCAN+rVV10": 1.56, "rev-vdW-DF2": 1.39, "optB88-vdW": 1.67, "HSE06-D3(BJ)": 1.59, "ωB97M-V": 1.56, "spread": "0.28 eV (18%)"}, "vibrations": "calculated", "log10_rate_per_molecule_per_second": {"r²SCAN+rVV10": [-6.9, -4.4, -3.0], "rev-vdW-DF2": [-6.7, -4.5, -3.0], "optB88-vdW": [-7.7, -4.7, -3.2], "HSE06-D3(BJ)": [-6.9, -4.2, -2.8], "ωB97M-V": [-7.1, -4.7, -3.2], "spread": [1.0, 0.5, 0.4]}, "notes_on_the_results": {"doubts": ["A path with a saddle 0.15 eV lower was passed over, for its poorer product or its other stages.", "The layer is crowded, in that its weakest molecule gains 0.5 eV less than a lone one in r²SCAN+rVV10. Any one molecule's loss can relieve that, so a fast loss may only thin the layer."]}}, "notes_on_the_results": {"doubts": ["At 200 °C, with the inhibitor at 100 Pa and what it gives off at 0.1 Pa, this layer's free energy is about 1.2 eV a cell above that of the clean face, by r²SCAN+rVV10 and a lone molecule's thermal terms. So it would fill only with more of the inhibitor, or less of that gas."]}}}, "precursor_on_a_full_layer": {"NiSi(010)": {"not_searched": ["The products of scission of its Mo–Cl bond didn't keep their bonds as DFT relaxed them."], "whole_molecule": {"held_by": "no bond or hydrogen bond, going by distances", "shortest_distances_Å": {"its Cl to an inhibitor's H": 2.82}, "height_of_its_Mo_above_the_undisturbed_layer's_highest_heavy_atom_Å": 0.2, "bader_charge_of_the_bound_molecule_e": -0.28, "binding_energy_eV": {"r²SCAN+rVV10": -0.72, "rev-vdW-DF2": -0.64, "optB88-vdW": -0.86, "spread": "0.22 eV (31%)"}, "vibrations": "estimated", "desorption": {"log10_prefactor_per_second_at_400_C": 16.4, "log10_rate_constant_per_second": {"r²SCAN+rVV10": [10.8, 12.1, 12.9], "rev-vdW-DF2": [11.6, 12.7, "at once"], "optB88-vdW": [9.5, 11.1, 12.0], "spread": [2.1, 1.6, null]}}}, "fastest_reaction_by_r²SCAN+rVV10_at_400_C": {"equation": "[C₆H₅N]H* + MoO₂Cl₂ → [C₆H₅N]MoOCl₂(OH)*, where the inhibitor's group is in square brackets", "doubts": ["Some of these results are doubtful; see the notes after them."], "sort": "an attack at the inhibitor's own N–H", "lengths_at_its_top_Å": {"N–H, parting": 1.28, "H–O, forming": 1.23, "Mo–N, forming": 2.28}, "vibrations": "estimated", "log10_prefactor_per_second_at_400_C": 11.4, "notes_on_the_results": {"doubts": ["By r²SCAN+rVV10 at 400 °C its product mostly falls back, so its rate rests on the assumed further step, and would be higher if that is quicker."]}}, "other_reactions": [{"equation": "MoO₂Cl₂ → MoOCl₂* + O*", "notes_on_the_results": {"doubts": ["At 400 °C its product mostly falls back."]}}]}, "HfO₂": {"note": "These take the layer as given, though r²SCAN+rVV10 doesn't show it to stay at 250 or 400 or 550 °C.", "cell": "1.19 nm², with 160 atoms in the slab and its layer, 1×1 k-points and a cutoff of 540 eV", "doubts": ["Some of these results are doubtful; see the notes after them."], "not_searched": ["The clean face's reaction O–H* + MoO₂Cl₂ → O–MoOCl₂(OH)* wasn't searched here."], "whole_molecule": {"held_by": "hydrogen bonding of its O to an inhibitor's H", "shortest_distances_Å": {"its O to an inhibitor's H": 2.2}, "height_of_its_Mo_above_the_undisturbed_layer's_highest_heavy_atom_Å": -0.7, "bader_charge_of_the_bound_molecule_e": -0.09, "binding_energy_eV": {"r²SCAN+rVV10": -0.51, "rev-vdW-DF2": -0.35, "optB88-vdW": -0.58, "HSE06-D3(BJ)": -0.58, "spread": "0.23 eV (45%)"}, "vibrations": "estimated", "desorption": {"log10_rate_constant_per_second": {"r²SCAN+rVV10": [12.8, "at once", "at once"], "rev-vdW-DF2": ["at once", "at once", "at once"], "optB88-vdW": [12.2, "at once", "at once"], "HSE06-D3(BJ)": [12.2, "at once", "at once"]}}}, "fastest_reaction_by_r²SCAN+rVV10_at_400_C": {"doubts": ["Some of these results are doubtful; see the notes after them."], "sort": "exchange of its Cl with the face's O–H", "lengths_at_its_top_Å": {"O–H, parting": 1.41, "H–Cl, forming": 1.42, "Mo–O, forming": 1.82}, "reaction_energy_with_the_by_product_in_the_gas_eV": {"r²SCAN+rVV10": 0.06, "rev-vdW-DF2": 0.25, "optB88-vdW": 0.05, "HSE06-D3(BJ)": 0.14, "spread": "0.20 eV"}, "vibrations": "calculated and from the clean face and estimated", "log10_prefactor_per_second_at_400_C": 10.7, "notes_on_the_results": {"doubts": ["Its saddle wasn't followed down to the reactants and the products.", "In the learned potential its products didn't keep the equation's bonds while they lay together on the surface, so only their energy apart is given.", "Other bonds changed too, or an inhibitor was pushed up, and the energies include that."]}}, "other_reactions": [{"doubts": ["Some of these results are doubtful; see the notes after them."], "notes_on_the_results": {"doubts": ["At 400 °C its product mostly falls back.", "Its saddle wasn't followed down to the reactants and the products."]}}, {"doubts": ["Some of these results are doubtful; see the notes after them."], "r²SCAN+rVV10": {"reaction_energy_with_the_by_product_in_the_gas_eV": -0.16}, "notes_on_the_results": {"doubts": ["Its saddle wasn't followed down to the reactants and the products.", "Its saddle is so flat that the precursor's and the reacting atoms' vibrations show no unstable mode, so it may be only a shoulder.", "Other bonds changed too, or an inhibitor was pushed up, and the energies include that."]}}], "notes_on_the_results": {"doubts": ["D3's coefficients for Mo switch near these structures, by a step of about 0.15 eV for each such atom, so HSE06-D3(BJ)'s values are less sure."]}}}, "precursor_on_a_layer_with_one_molecule_missing": {"NiSi(010)": {"not_searched": ["No further reaction was searched, since in the learned potential the precursor reacts freely with the face itself."], "whole_molecule": {"held_by": "bonding of its O to the face's Si, bonding of its Mo to the face's Si, bonding of its Cl to the face's Ni and hydrogen bonding of its O to an inhibitor's H", "shortest_distances_Å": {"its Cl to the face's Ni": 2.4, "its Mo to the face's Si": 2.76, "its O to the face's Si": 1.65}, "height_of_its_Mo_above_the_undisturbed_layer's_highest_heavy_atom_Å": -2.9, "bader_charge_of_the_bound_molecule_e": -1.34, "binding_energy_eV": {"r²SCAN+rVV10": -2.76, "rev-vdW-DF2": -2.21, "optB88-vdW": -2.41, "spread": "0.55 eV (20%)"}, "vibrations": "estimated", "desorption": {"log10_prefactor_per_second_at_400_C": 18.2, "log10_rate_constant_per_second": {"r²SCAN+rVV10": [-7.7, 1.7], "rev-vdW-DF2": [-2.3, 2.3, 5.2], "optB88-vdW": [-4.3, 0.8, 3.9]}}}}, "HfO₂": {"note": "These take the layer as given, though r²SCAN+rVV10 doesn't show it to stay at 250 or 400 or 550 °C.", "cell": "1.19 nm², with 149 atoms in the slab and its layer, 1×1 k-points and a cutoff of 540 eV", "doubts": ["Some of these results are doubtful; see the notes after them."], "not_searched": ["The clean face's reaction O–H* + MoO₂Cl₂ → O–MoOCl₂(OH)* wasn't searched here.", "The products of scission of its Mo–Cl bond were only the bound precursor, with a bridging ligand."], "whole_molecule": {"held_by": "bonding of its Mo to the face's O, bonding of its O to the face's Hf and bonding of its Cl to the face's Hf", "shortest_distances_Å": {"its Mo to the face's O": 2.04, "its O to the face's Hf": 2.38}, "height_of_its_Mo_above_the_undisturbed_layer's_highest_heavy_atom_Å": -4.0, "bader_charge_of_the_bound_molecule_e": -0.22, "binding_energy_eV": {"r²SCAN+rVV10": -1.29, "rev-vdW-DF2": -0.87, "optB88-vdW": -1.14, "HSE06-D3(BJ)": -1.29, "spread": "0.42 eV (33%)"}, "vibrations": "estimated", "desorption": {"log10_prefactor_per_second_at_400_C": 18.3, "log10_rate_constant_per_second": {"r²SCAN+rVV10": [6.0, 8.7, 10.5], "rev-vdW-DF2": [10.0, 11.9, 13.0], "optB88-vdW": [7.4, 9.8, 11.4], "HSE06-D3(BJ)": [6.0, 8.8, 10.5], "spread": [4.0, 3.2, 2.5]}}}, "fastest_reaction_by_r²SCAN+rVV10_at_400_C": {"doubts": ["Some of these results are doubtful; see the notes after them."], "sort": "exchange of its Cl with the face's O–H", "lengths_at_its_top_Å": {"O–H, parting": 1.4, "H–Cl, forming": 1.44, "Mo–O, forming": 1.89}, "reaction_energy_with_the_by_product_in_the_gas_eV": {"r²SCAN+rVV10": -0.41, "rev-vdW-DF2": -0.22, "optB88-vdW": -0.4, "HSE06-D3(BJ)": -0.64, "spread": "0.42 eV (102%)"}, "vibrations": "calculated and from the clean face and estimated", "log10_prefactor_per_second_at_400_C": 13.2, "notes_on_the_results": {"doubts": ["Its own way in had a hump, which isn't counted, since in the learned potential another pose gets to the face more easily. No path between the two was searched.", "In DFT its products didn't keep the equation's bonds while they lay together on the surface, so only their energy apart is given.", "Other bonds changed too, or an inhibitor was pushed up, and the energies include that."]}}, "notes_on_the_results": {"doubts": ["Other bonds changed too, or an inhibitor was pushed up, and the energies include that.", "D3's coefficients for Mo switch near these structures, by a step of about 0.14 eV for each such atom, so HSE06-D3(BJ)'s values are less sure."]}}}, "comparison": {"about": "These are calculated steps on ideal slabs, and no forecast of whether or where a film grows, even where the methods agree. A rule that we built on such steps called 22 of 50 published cases of selective deposition rightly (44%), where always saying “no selectivity” gets 25. What follows comes from the same states as the rates above. The precursor's uptake is how often an empty site gains it for at least a second. Where the bound molecule stays that long, every collision is assumed to count, less any that a calculated saddle before that state turns back. Otherwise it's the collisions times the chance of its likeliest reaction that leaves its central atom there. It has a range where a product can fall back or carry that atom off, or where the whole molecule, if it ignored its neighbours, would fill most sites but leaves within a second, as the further step that uses that state up takes a second or no time. Where r²SCAN+rVV10 has a by-product leave within that second, its calculated exit is the further step, and gives no range. By our own criterion the inhibitor stays where a lone molecule takes the layer's form within 100 s at 100 Pa, and then can't return to the gas within a second. A form that loses an H to a metal, or an acidic one to a bare metallic nitride's N or a metal's adsorbed O (whose hop to the metal is assumed), stays instead unless it's over 0.2 eV uphill in free energy, with that H adsorbed or gone as H₂ at 0.1 Pa, and always where we lack the H's energy. The layer is then taken to be complete, unless heat removes one of its molecules, or takes one over the top of a scission on a metal (other than a β hydrogen's), within a second, which may only thin it, and the precursor then has no rate. Nor has it where a form that wouldn't last crosses such a top, or loses one of two fragments other than H, sooner than it returns to the gas. Otherwise, where no form stays the surface is taken to be clean, though a few molecules may still break there, and where only another form does, whose layer wasn't calculated, the precursor has no rate. A layer is full by our own cut-off on what a further molecule gains, and a missing molecule's site is as it was before the inhibitor came. Further bonds, cross-links and reactions of a molecule's leftover ligands are left out, and only a few sorts of loss were searched. A form that has given off a by-product is assumed not to return, though on a hydroxylated oxide it might, by taking a neighbouring OH's proton.", "the_inhibitor's_fate": {"NiSi(010)": {"note": "These leave out its decomposition, which has no calculated rate.", "r²SCAN+rVV10": ["stays unless it decomposes", "stays but may not fill its layer", "stays but may not fill its layer"], "rev-vdW-DF2": ["stays unless it decomposes", "stays but may not fill its layer", "stays but may not fill its layer"], "optB88-vdW": ["stays unless it decomposes", "stays but may not fill its layer", "stays but may not fill its layer"]}, "HfO₂": {"r²SCAN+rVV10": ["thins or decomposes", "thins or decomposes", "thins or decomposes"], "rev-vdW-DF2": ["thins or decomposes", "thins or decomposes", "thins or decomposes"], "optB88-vdW": ["thins or decomposes", "thins or decomposes", "thins or decomposes"], "HSE06-D3(BJ)": ["thins or decomposes", "thins or decomposes", "thins or decomposes"], "ωB97M-V": ["thins or decomposes", "thins or decomposes", "thins or decomposes"]}}, "log10_of_the_precursor's_uptake_on_NiSi(010)_over_that_on_HfO₂": {"without the inhibitor": {"r²SCAN+rVV10": [0.0, 0.0, 0.0], "rev-vdW-DF2": [0.0, 0.0, 0.1], "optB88-vdW": [0.0, 0.0, 0.0], "spread": [0.0, 0.0, 0.1]}}, "at_400_C": {"without the inhibitor": "By r²SCAN+rVV10, on NiSi(010) the precursor binds by 4.0 eV and stays, and is assumed to be taken up at every collision, which is an upper limit, as any barrier on its way in is left out. On NiSi(010) its bound state already has a bond far longer than in the gas, and so is partly reacted. On NiSi(010) the face has to rearrange to reach its bound state. On HfO₂ the precursor is taken up by reacting (O–H* + MoO₂Cl₂ → O–MoO₂Cl* + HCl), at very roughly 10^4 s⁻¹. On HfO₂ the top is approximate, so the rate is rough. Its calculated uptake is within tenfold on the two by all 3 methods. It's over 1 s⁻¹ on both by all 3 methods."}}}